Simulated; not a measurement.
{"formula": "BaSr8As6", "space_group": "R-3", "property": "relaxed structure and formation energy", "method": {"name": "r²SCAN+rVV10", "program": "dft", "known_error": "On compounds with a large volume per atom in our tests, it missed measured formation enthalpies by 0.06 eV per atom and volumes by 1.7% on average. Its competing phases and elements may have used any of our builds. Put on one zero, their energies agreed within 0.13 meV per atom in nine of ten, but about one magnetic run in fifty ended in another state."}, "notes": ["A learned potential took the relaxation's first steps, and DFT finished it. No distortion of lower symmetry was looked for, except any that an order of spins or orbitals brings, so the crystal may be unstable against one.", "The hull is built from a list of measured and predicted phases of these elements, in the same method. Most of those were relaxed by a learned potential and then loosely by DFT, which in a few left the potential's cell as it was.", "A label such as Sr1 counts that element's sites, in the structure's order.", "The formation energy is relative to bcc Ba, fcc Sr (ferromagnetic in r²SCAN+rVV10, unlike the real metal; the moments lower that metal by about 8 meV per Sr atom) and grey As.", "Our list of phases has no other structure of this formula, so none was compared."], "caution": "Some of these results are doubtful; see the notes after them.", "values": {"formation_energy_eV_per_atom": -1.333, "energy_above_hull_meV_per_atom": 24, "cohesive_energy_eV_per_atom": 3.74, "band_gap_eV": 1.04, "gap_is_direct": false, "least_direct_gap_eV": 1.4, "density_g_per_cm3": 4.31, "volume_Å3_per_atom": 33.1, "magnetic_order": "none", "dimensions_of_bonding": 3, "is_polar": false, "nearest_neighbours_Å": {"Sr–As": 3.07, "Ba–As": 3.43}, "neighbours": {"Ba": "6 As at 3.43 Å [BaAs₆ octahedron, angles 79 to 101°]", "Sr1": "6 As (3 at 3.37 and 3 at 3.39 Å) [SrAs₆ octahedron, angles 79 to 101°]", "Sr2": "5 As (4 at 3.07 to 3.19 and 1 at 3.81 Å), 1 Ba at 3.75 Å and 2 Sr at 3.77 Å [distorted SrAs₅ trigonal bipyramid]", "As": "7 Sr (6 at 3.07 to 3.39 and 1 at 3.81 Å) and 1 Ba at 3.43 Å"}, "lowest_mixture_of_other_formulas": [{"formula": "Sr3As2", "space_group": "Pnma", "share_of_atoms": 0.889, "formation_energy_eV_per_atom": -1.357, "structure_is_by_analogy": true}, {"formula": "Ba3As2", "space_group": "I-42d", "share_of_atoms": 0.111, "formation_energy_eV_per_atom": -1.353, "structure_is_by_analogy": true}], "energy_above_that_mixture_meV_per_atom": 24}, "structure": {"cell": {"a": 9.054, "c": 20.984}, "sites": [["Ba", "3a", 0, 0, 0], ["Sr", "6c", 0, 0, 0.3328], ["Sr", "18f", 0.001, 0.3357, 0.774], ["As", "18f", 0.001, 0.3386, 0.9258]], "relaxed_in": "r²SCAN+rVV10", "before_relaxation": {"source": "a calculated one from the Alexandria database", "space_group": "R-3", "cell": {"a": 8.903, "c": 22.994}, "sites": [["Ba", "3a", 0, 0, 0], ["Sr", "6c", 0, 0, 0.333], ["Sr", "18f", 0.0007, 0.3351, 0.7801], ["As", "18f", 0.0007, 0.3379, 0.923]]}}, "notes_on_the_results": {"notes": ["Through its 6 As, Ba shares faces with 6 Sr, edges with 6 Sr, and corners with 12 Sr. Through its 6 As, Sr1 shares faces with 6 Sr, edges with 3 Ba and 3 Sr, and corners with 12 Sr (Sr–As–Sr 118 to 165°). Through its 5 As, Sr2 shares faces with 1 Ba and 2 Sr, edges with 6 Sr, and corners with 2 Ba and 12 Sr (Sr–As–Sr 113 to 179°).", "No moments survive from a start with parallel spins.", "The band gap is indirect, from Γ to a point near k = (0, 0, 1). At their nearest, the two edges' k-points lie 0.30 Å⁻¹ apart. The least direct gap lies at Γ. Here k is in the reciprocal axes of the conventional cell.", "At its size, the gap in r²SCAN+rVV10 is typically 20 to 40% too narrow, by our tests, and can be under half the real one."]}, "run_times": {"relaxation_and_ground_state": ["The learned potential PET-MAD, first guess at the structure, which DFT may not use (15 atoms): 12 s on 4 vCPUs (AMD EPYC).", "r²SCAN+rVV10 single point (15 atoms, 25 k-points, spin-polarised): 16 s on 4 vCPUs (AMD EPYC).", "r²SCAN+rVV10 single point (15 atoms, 80 k-points): 9 s on 16 vCPUs (AMD EPYC).", "r²SCAN+rVV10 relaxation, 2 runs (15 atoms): 8 s (3×3×3 k-mesh, 2 steps) and 14 s (25 k-points, 9 steps) on 16 vCPUs (AMD EPYC).", "r²SCAN+rVV10 single point with band energies, 2 runs (15 atoms, 3×3×3 k-mesh): 10 s (bands at 16 k-points) and 15 s (bands at 43 k-points) on 16 vCPUs (AMD EPYC).", "r²SCAN+rVV10 single point with band energies (15 atoms, 3×3×3 k-mesh, bands at 7 k-points): 15 s on 4 vCPUs (AMD EPYC).", "Together these used 18 vCPU-minutes."]}}